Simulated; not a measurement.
{"formula": "CuInSiS4", "space_group": "I-4", "property": "point defect", "of": {"defect": "N on S's site"}, "method": {"name": "HSE06 supercell at one k-point, with the atoms held where r²SCAN left them after a search in PBEsol, and corrected for its size", "program": "VASP 6.6.1, with our DFT code for the band gap and the permittivities, and pydefect 0.10.1 for the correction"}, "notes": ["Charges from +1 to −1 were calculated, in a supercell of 56 atoms whose images lie 11.2 Å apart. There, at one mean-value k-point, away from Γ, VASP relaxed ten defect structures with PBEsol, and then, with r²SCAN, the best at each charge that the defect held. A relaxation stops, often at its first step in the second functional, once it is predicted to gain under 4 meV more in the first or 8 meV in the second, and that gain is counted. One that runs out of steps may have up to 50 meV left. The size correction (after Kumagai and Oba) uses a static permittivity of 8.7 to 9.6 by axis.", "Only the nearest neighbours are listed, so longer bonds may be left out.", "The remaining notes are on the crystal's structure and ground state.", "r²SCAN puts Cu's and Ag's filled d levels too high, so such a compound's gap is typically 0.6 to 1.1 eV too narrow, and can close."], "caution": "Some of these results are doubtful; see the notes after them.", "structure": {"cell": {"a": 5.597, "c": 9.74}, "sites": [["Cu", "2a", 0, 0, 0], ["In", "2b", 0, 0, 0.5], ["Si", "2c", 0, 0.5, 0.25], ["S", "8g", 0.2167, 0.2547, 0.1375]], "relaxed_in": "r²SCAN", "starting_structure": "a calculated one, made by putting other elements into a structure from the Materials Project or the Crystallography Open Database and relaxing it with the learned potential PET-OMat"}, "values": {"host_band_gap_eV": 2.72, "stable_charges": [0, -1], "transition_levels": [{"charges": "0/-1", "above_valence_band_eV": 1.04, "below_conduction_band_eV": 1.68}]}, "ground_state": {"method": "r²SCAN", "program": "our DFT code", "energy_above_hull_meV_per_atom": 0, "magnetic_order": "none"}, "notes_on_the_results": {"notes": ["VASP then ran HSE06 on three of the defect's structures and on the perfect cell, with the atoms held. Those are the states that were stable in r²SCAN or might become so, and the hybrid hasn't tested any other charge. The valence-band top is the perfect cell's highest level, moved by r²SCAN's step from its k-point to the true top, and the gap of 2.7 eV is HSE06's by our DFT code.", "As the Fermi level rises through the gap, the defect's charge goes from 0 to −1. (0/−1) lies 1.04 eV above the valence-band top and 1.68 eV below the conduction-band bottom. No positive state was found to be stable in the gap.", "Counting from the valence-band top, the study from r²SCAN's energies, in the same gap, has (0/−1) at 1.13 eV.", "At a charge of −1, it has 1 Si at 1.67 Å, 1 Cu at 1.95 Å and 1 In at 2.08 Å, where S had 1 Si at 2.13 Å, 1 Cu at 2.30 Å and 1 In at 2.49 Å, and lies 0.4 Å off the site. At a charge of 0, with one unpaired electron and 83% of the atoms' spin on one Cu and one N, it has 1 Si at 1.71 Å, 1 Cu at 1.89 Å and 1 In at 2.11 Å, where S had 1 Si at 2.13 Å, 1 Cu at 2.30 Å and 1 In at 2.49 Å, and lies 0.5 Å off the site.", "At a charge of −1, HSE06 leaves a force of 0.7 eV/Å, net of any in the perfect cell, on an atom, so that state might gain up to some tenths of an eV by relaxing.", "HSE06 often makes so wide a gap too narrow, by a few tenths of an eV or, in the widest, by over 2 eV, so levels may lie further from one edge or both than is given, and one just inside the true gap may be missed."], "on_the_method": {"known_error": "Only two deep acceptors' levels were checked, which were 0.06 and 0.13 eV deeper than measured."}}, "run_times": {"this_property": ["Our DFT code, r²SCAN single point (7 atoms, 4×4×4 k-mesh): 5 s on 4 vCPUs (Intel Xeon 6975P-C).", "Our DFT code, HSE06 single point with band energies (7 atoms, 4×4×4 k-mesh, bands at 1 k-point): 21 s on 16 vCPUs (AMD EPYC).", "Our DFT code, r²SCAN single point with band energies (7 atoms, 128 k-points, bands at 4 k-points): 6 s on 4 vCPUs (Intel Xeon 6975P-C).", "Our DFT code, r²SCAN DFPT Γ-point phonons, permittivity and Born charges with their ground state (7 atoms, 5×5×5 k-mesh, further k-points of its own for the field's response): 25 s on 16 vCPUs (AMD EPYC).", "pydefect, finite-size charge corrections, 15 runs: 2 s each on 4 vCPUs (Intel Xeon), summing to 30 s.", "Its runs, timed or not, include those on the perfect crystal, and the semilocal search for the defect's structures."]}}